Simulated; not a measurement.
{"material": "P6₃/mmc Zr(0001) on Fm-3m HfN(100)", "family": "joints between two conductors", "design": {"substrate": "HfN", "film": "Zr", "fit": 1}, "method": "One abrupt interface between two stoichiometric slabs in vacuum, at 0 K, with the film strained to the substrate. Indices are on the axes of each space group's standard setting. Each crystal was relaxed beforehand in r²SCAN+rVV10 in VASP. The learned potential PET-MAD ranked its faces and endings, and with D3 chose the arrangement, and but for magnetic metals and some other magnets set the film's thinning and inner displacements and each slab's far face, which DFT holds as they are. r²SCAN+rVV10 in our DFT code (PAW, 480 eV, dipole correction) relaxed up to 6 Å on each side of the interface, and the same atoms of each slab alone, for up to three pairs of endings. The values are those of the pair with the highest work of separation less the cost of its two cuts, which is the potential's less what the bare slabs gain in DFT.", "check_against_measurements": {"summary": "The works were compared with published values for 30 pairs. The 6 pairs of solid elements, whose values rest on estimated surface energies, were 0.27 J/m² off (root mean square), but the 24 of a metal on a carbide, nitride or boride, mostly measured as liquid drops and then raised by 28% (the median by which the solid metals' calculated surface energies exceed their liquids' measured surface tensions), were 1.3 J/m² too high on average, and their differences hardly beat predicting none (1.15 against 1.26 J/m²). The work functions of 41 faces, nearly all of elements, were 0.31 eV off, and 0.11 eV too low on average. Works between other compounds, and the distance, are unchecked. About a fifth of the library was added after this comparison: most of its magnets, ordered alloys and semimetals, every crystal of over 24 atoms, and those with Pr, Nd or a noble gas.", "properties": {"work of separation": {"bar": "missed, with an error in a change of 1.18 J/m², against a bar of 0.45 and 1.44 for predicting no change", "least_change_taken_as_resolved": "1.45 J/m²"}, "contact potential": {"bar": "missed, with an error in a change of 0.41 eV, against a bar of 0.30 and 0.82 for predicting no change", "least_change_taken_as_resolved": "0.45 eV"}}}, "warnings": ["Nothing tests how far the two crystals would react in time, or whether this interface could be grown. Other faces, endings or oxygen contents can give very different values."], "caution": "Some of these results are doubtful; see the notes after them.", "substrate": {"formula": "HfN", "space_group": "Fm-3m", "lattice_lengths_A": [4.514, 4.514, 4.514], "face": "(100)", "cells_in_the_ending": 1, "outer_planes_before_relaxing": "HfN, HfN at 2.3 Å", "on_the_relaxed_bare_face": "each element's outermost atom lies at a depth of 0.0 Å for N and 0.2 Å for Hf", "bare_work_function_eV": 2.17}, "film": {"formula": "Zr", "space_group": "P6_3/mmc", "lattice_lengths_A": [3.236, 3.236, 5.14], "face": "(0001)", "cells_in_the_ending": 1, "outer_planes_before_relaxing": "Zr, Zr at 2.6 Å", "note": "The lattice lengths are the unstrained crystal's, and the bare levels the strained film's.", "bare_work_function_eV": 4.4}, "fit": "8 cells of Zr(0001) on 7 of HfN(100), with [11-20] along [011], in 71.3 Å² and 124 atoms; the film is strained by −0.4% and −1.4% in the plane and +0.6% along its normal", "values": {"work_of_separation_J_per_m2": 3.2, "shortest_distance_across_A": 2.35, "contact_potential_eV": 2.23}, "standard_errors": {}, "definitions": {"work_of_separation_J_per_m2": "The energy to part the interface into two relaxed slabs, with the film still strained.", "shortest_distance_across_A": "The shortest distance between an atom of the substrate and one of the film.", "contact_potential_eV": "The film's work function less the substrate's, on the bare faces that join."}, "search": ["the learned potential PET-MAD, with D3's dispersion, relaxed 32 placings, and has a work of separation of 3.15 J/m² for this one", "HfN ends, before relaxing and in one cell of its face, in HfN, HfN at 2.3 Å", "Zr ends, before relaxing and in one cell of its face, in Zr, Zr at 2.6 Å"], "other_endings": [], "bonding": "shortest distance across 2.35 Å (Zr–N, the film's atom first); contacts within 1.17 times their covalent radii and 0.7 Å of both atoms' shortest: Zr–N 9.8 per nm² at 2.35–2.39 Å, Zr–Hf 5.6 per nm² at 3.01–3.15 Å", "structure": {"cell_A": [[3.192, 0.0, 0.0], [0.0, 22.344, 0.0], [0.0, 0.0, 38.4]], "symbols": "Hf N Hf N Hf N Hf N Hf N Hf N Hf N Hf N Hf N Hf N Hf N Hf N Hf N Hf N Hf N Hf N Hf N Hf N Hf N Hf N Hf N Hf N Hf N Hf N Hf N Hf N Hf N Hf N Hf N Hf N Hf N Hf N Hf N Hf N Hf N Hf N Hf N Hf N Hf N Hf N Hf N Hf N Zr Zr Zr Zr Zr Zr Zr Zr Zr Zr Zr Zr Zr Zr Zr Zr Zr Zr Zr Zr Zr Zr Zr Zr Zr Zr Zr Zr Zr Zr Zr Zr Zr Zr Zr Zr Zr Zr Zr Zr", "substrate_atoms": 84, "positions_from_the_learned_potential_A": [[1.6, 1.6, 7.32], [0.01, 22.34, 7.12], [0.0, 22.34, 9.48], [1.6, 1.6, 9.46], [1.6, 1.6, 11.73], [0.0, 0.0, 11.73], [3.19, 22.34, 13.97], [1.6, 1.59, 13.97], [1.6, 1.57, 16.21], [0.0, 22.33, 16.26], [0.0, 22.32, 18.54], [1.6, 1.54, 18.44], [1.6, 4.79, 7.32], [0.01, 3.19, 7.12], [0.0, 3.19, 9.48], [1.6, 4.79, 9.46], [1.6, 4.79, 11.73], [0.0, 3.19, 11.73], [0.0, 3.19, 13.97], [1.6, 4.79, 13.97], [1.6, 4.76, 16.21], [0.0, 3.16, 16.25], [0.01, 3.12, 18.51], [1.61, 4.69, 18.42], [1.6, 7.98, 7.32], [0.01, 6.38, 7.12], [0.0, 6.38, 9.48], [1.6, 7.98, 9.46], [1.6, 7.98, 11.73], [0.0, 6.38, 11.73], [0.0, 6.39, 13.99], [1.6, 7.98, 14.01], [1.59, 7.99, 16.29], [0.0, 6.37, 16.26], [0.0, 6.28, 18.49], [1.59, 7.92, 18.51], [1.6, 11.17, 7.32], [0.01, 9.58, 7.12], [0.0, 9.57, 9.48], [1.6, 11.17, 9.46], [1.6, 11.17, 11.73], [0.0, 9.58, 11.73], [3.19, 9.58, 14.01], [1.6, 11.17, 14.01], [1.59, 11.16, 16.29], [3.19, 9.58, 16.37], [0.0, 9.57, 18.74], [1.6, 11.23, 18.52], [1.6, 14.36, 7.32], [0.01, 12.77, 7.12], [0.0, 12.77, 9.48], [1.6, 14.36, 9.46], [1.6, 14.36, 11.73], [0.0, 12.77, 11.73], [3.19, 12.76, 13.99], [1.59, 14.36, 13.98], [1.58, 14.39, 16.22], [3.19, 12.78, 16.27], [3.18, 12.87, 18.5], [1.57, 14.46, 18.44], [1.6, 17.56, 7.32], [0.01, 15.96, 7.12], [0.0, 15.96, 9.48], [1.6, 17.56, 9.46], [1.6, 17.56, 11.73], [0.0, 15.96, 11.73], [3.19, 15.97, 13.97], [1.6, 17.56, 13.98], [1.59, 17.58, 16.22], [3.19, 15.99, 16.25], [3.18, 16.04, 18.52], [1.6, 17.62, 18.45], [1.6, 20.75, 7.32], [0.01, 19.15, 7.12], [0.0, 19.15, 9.48], [1.6, 20.75, 9.46], [1.6, 20.75, 11.73], [0.0, 19.15, 11.73], [3.19, 19.16, 13.97], [1.6, 20.75, 13.98], [1.59, 20.75, 16.22], [3.19, 19.17, 16.27], [0.0, 19.18, 18.55], [1.6, 20.75, 18.45], [2.27, 12.13, 31.28], [0.68, 11.18, 28.84], [2.28, 12.12, 26.23], [0.94, 11.31, 23.84], [1.66, 11.68, 20.82], [0.67, 9.33, 31.28], [2.28, 8.38, 28.84], [0.69, 9.33, 26.23], [2.0, 8.12, 23.92], [0.03, 9.55, 21.89], [2.27, 6.54, 31.28], [0.68, 5.59, 28.84], [2.28, 6.53, 26.23], [0.27, 5.52, 23.45], [1.55, 7.47, 20.81], [0.67, 3.75, 31.28], [2.28, 2.8, 28.84], [0.69, 3.74, 26.23], [2.24, 2.76, 23.62], [1.65, 4.56, 20.8], [2.27, 0.95, 31.28], [0.68, 0.0, 28.84], [2.28, 0.95, 26.23], [0.43, 22.3, 23.48], [1.6, 1.51, 20.83], [0.67, 20.51, 31.28], [2.28, 19.56, 28.84], [0.69, 20.5, 26.23], [2.54, 19.41, 23.53], [1.57, 20.77, 20.85], [2.27, 17.71, 31.28], [0.68, 16.76, 28.84], [2.28, 17.71, 26.23], [0.62, 16.65, 23.59], [1.67, 17.65, 20.84], [0.67, 14.92, 31.28], [2.28, 13.97, 28.84], [0.69, 14.91, 26.23], [2.6, 13.91, 23.6], [1.46, 14.6, 20.81]], "relaxed_positions_A": [[1.6, 1.6, 7.32], [0.01, 22.34, 7.12], [0.0, 22.34, 9.48], [1.6, 1.6, 9.46], [1.6, 1.6, 11.73], [0.0, 0.0, 11.73], [3.19, 22.34, 13.96], [1.6, 1.59, 13.97], [1.6, 1.57, 16.23], [0.0, 22.33, 16.25], [0.01, 22.32, 18.55], [1.6, 1.55, 18.42], [1.6, 4.79, 7.32], [0.01, 3.19, 7.12], [0.0, 3.19, 9.48], [1.6, 4.79, 9.46], [1.6, 4.79, 11.73], [0.0, 3.19, 11.73], [0.0, 3.19, 13.97], [1.6, 4.79, 13.97], [1.6, 4.76, 16.23], [0.01, 3.16, 16.24], [0.0, 3.12, 18.52], [1.61, 4.7, 18.41], [1.6, 7.98, 7.32], [0.01, 6.38, 7.12], [0.0, 6.38, 9.48], [1.6, 7.98, 9.46], [1.6, 7.98, 11.73], [0.0, 6.38, 11.73], [0.0, 6.39, 13.99], [1.6, 7.98, 14.0], [1.6, 7.99, 16.28], [0.0, 6.37, 16.26], [0.01, 6.29, 18.49], [1.6, 7.93, 18.5], [1.6, 11.17, 7.32], [0.01, 9.58, 7.12], [0.0, 9.57, 9.48], [1.6, 11.17, 9.46], [1.6, 11.17, 11.73], [0.0, 9.58, 11.73], [3.19, 9.58, 14.0], [1.6, 11.17, 14.0], [1.6, 11.16, 16.28], [3.19, 9.57, 16.36], [0.0, 9.57, 18.74], [1.6, 11.21, 18.5], [1.6, 14.36, 7.32], [0.01, 12.77, 7.12], [0.0, 12.77, 9.48], [1.6, 14.36, 9.46], [1.6, 14.36, 11.73], [0.0, 12.77, 11.73], [3.19, 12.76, 13.99], [1.6, 14.36, 13.97], [1.59, 14.38, 16.23], [3.19, 12.77, 16.26], [3.18, 12.85, 18.51], [1.57, 14.45, 18.42], [1.6, 17.56, 7.32], [0.01, 15.96, 7.12], [0.0, 15.96, 9.48], [1.6, 17.56, 9.46], [1.6, 17.56, 11.73], [0.0, 15.96, 11.73], [3.19, 15.96, 13.97], [1.6, 17.56, 13.97], [1.6, 17.58, 16.23], [3.19, 15.98, 16.24], [3.19, 16.02, 18.52], [1.6, 17.6, 18.42], [1.6, 20.75, 7.32], [0.01, 19.15, 7.12], [0.0, 19.15, 9.48], [1.6, 20.75, 9.46], [1.6, 20.75, 11.73], [0.0, 19.15, 11.73], [3.19, 19.15, 13.96], [1.6, 20.75, 13.98], [1.6, 20.74, 16.24], [3.19, 19.16, 16.25], [-0.0, 19.17, 18.55], [1.6, 20.75, 18.42], [2.25, 12.18, 31.32], [0.66, 11.23, 28.88], [2.26, 12.18, 26.27], [0.84, 11.32, 23.85], [1.66, 11.67, 20.82], [0.65, 9.39, 31.32], [2.25, 8.44, 28.88], [0.67, 9.38, 26.27], [1.99, 8.15, 23.93], [-0.02, 9.56, 21.89], [2.25, 6.6, 31.32], [0.66, 5.65, 28.88], [2.26, 6.59, 26.27], [0.3, 5.54, 23.47], [1.56, 7.46, 20.82], [0.65, 3.8, 31.32], [2.25, 2.85, 28.88], [0.67, 3.8, 26.27], [2.25, 2.76, 23.72], [1.65, 4.56, 20.78], [2.25, 1.01, 31.32], [0.66, 0.06, 28.88], [2.26, 1.0, 26.27], [0.5, 22.32, 23.58], [1.61, 1.5, 20.81], [0.65, 20.56, 31.32], [2.25, 19.61, 28.88], [0.67, 20.55, 26.27], [2.39, 19.5, 23.67], [1.58, 20.76, 20.81], [2.25, 17.77, 31.32], [0.66, 16.82, 28.88], [2.26, 17.76, 26.27], [0.61, 16.72, 23.67], [1.66, 17.63, 20.8], [0.65, 14.97, 31.32], [2.25, 14.03, 28.88], [0.67, 14.97, 26.27], [2.48, 13.97, 23.68], [1.47, 14.59, 20.77]], "largest_force_eV_per_A": 0.07}, "notes_on_the_results": {"warnings": ["The joined cell has rearranged, moving an atom of Zr in Zr by 1.3 Å, and another search could end elsewhere."]}, "run_times": ["structure search with the learned potential PET-MAD and D3 (124 atoms): 175 s on 16 vCPUs (AMD EPYC).", "r²SCAN+rVV10 relaxation of a slab in our DFT code, 3 runs (40 to 124 atoms): 132 to 1,007 s each on 16 vCPUs (Intel Xeon).", "r²SCAN+rVV10 single point of a slab in our DFT code, 3 runs (40 to 124 atoms): 96 to 765 s each on 16 vCPUs (Intel Xeon)."]}